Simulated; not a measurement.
{"material": "amorphous Si₀.₉Al₀.₁O₁.₄₂N₀.₃₅ on GaN", "family": "amorphous insulators on GaN and silicon carbide", "design": {"channel": "GaN", "host": "Si", "guest": "Al", "share": 0.1, "nitrogen": 0.2}, "what": "one cell of amorphous Si₀.₉Al₀.₁O₁.₄₂N₀.₃₅", "formula": "Al4N16O60Si39", "method": "Quenched from the melt with the learned potential PET-MAD, which also gave the vibrations, and relaxed with its cell in r²SCAN (our DFT code). The gap with vibrations is from one snapshot, so its difference from the gap at rest is noisy. A gap is at Γ. It passes over one filled level for every 20 anions, and up to as many empty ones that are spread over fewer than ten atoms. The optical permittivity is from r²SCAN in VASP.", "check_against_measurements": {"summary": "Barriers for holes were compared with 18 photoemission values from three groups, mostly of simple oxides on GaN. A change of insulator within one group's values was 0.63 eV off, against 1.03 eV for predicting no change, but among the metal oxides alone it was hardly better than predicting no change. Barriers for electrons failed the same check (1.6 eV off, no better than no change), and oxynitrides, the interface's own dipole and the other properties are unchecked.", "properties": {"barrier for holes": {"bar": "missed, with an error in a change of 0.63 eV, where 0.5 was allowed and predicting no change gives 1.03", "least_change_taken_as_resolved": "0.65 eV"}}, "failed": {"barrier for electrons": "an error in a change of 1.63 eV, against a bar of 0.50 and 1.60 for predicting no change"}}, "known_limit": "Against 12 measured cases on GaN and SiC, ten of this method's conduction edges were within about 0.8 eV, as often high as low. MgO's was about 3 eV too low, and that of an oxide of Al and Ti 1.5 eV too high. So a change in the barrier for electrons between insulators was no better than predicting none.", "caveats": ["By our own rule, a cell is partly crystallised if its cations' strongest Bragg peak is over half a perfect crystal's. Glassy ones have 0.15 to 0.4 of it, and some lie between.", "The hybrid's gaps of these glasses can miss those of real films by about 2 eV either way. Silica's is 9.9 eV against a measured 8.9 (Afanas'ev and Stesmans, 2000), and MgO's barriers on GaN are 2.3 eV for holes and 0.1 for electrons, against a measured 1.2 and 2.8 (Supardan and colleagues, 2019)."], "quench_ps": 14.1, "partly_crystallised": false, "density_g_cm3": 2.436, "optical_permittivity_zz": 2.475, "gap_ev": {"r2scan": 3.818, "hse06": 4.772, "dielectric_dependent_pbe0": 6.958, "dielectric_dependent_pbe0_with_vibrations": 6.65}, "cations": {"Al": {"anions_around": 4.0, "median_bond_angstrom": 1.825}, "Si": {"anions_around": 4.0, "median_bond_angstrom": 1.634}}, "largest_force_left_ev_angstrom": 0.027, "structure_from_learned_potential": {"lattice_angstrom": [[11.745, 0.0, 0.0], [0.0, 11.745, 0.0], [0.0, 0.0, 11.745]], "sites_fractional": [["O", 0.5338, 0.3519, 0.3524], ["O", 0.2328, 0.8448, 0.9868], ["O", 0.8303, 0.4841, 0.6671], ["O", 0.3955, 0.9846, 0.988], ["Si", 0.3568, 0.5983, 0.7768], ["Si", 0.7689, 0.5778, 0.3366], ["Si", 0.7802, 0.4131, 0.5621], ["Si", 0.0005, 0.2349, 0.2187], ["O", 0.277, 0.6019, 0.4422], ["O", 0.2638, 0.575, 0.6774], ["O", 0.39, 0.9949, 0.3276], ["Si", 0.7793, 0.9416, 0.7367], ["O", 0.5949, 0.7228, 0.5282], ["N", 0.8641, 0.7691, 0.9961], ["Si", 0.94, 0.2163, 0.4717], ["Si", 0.1043, 0.018, 0.088], ["Si", 0.5344, 0.3557, 0.6314], ["O", 0.1459, 0.5053, 0.0989], ["O", 0.1612, 0.4355, 0.5326], ["Si", 0.3994, 0.2646, 0.9971], ["O", 0.5262, 0.9297, 0.4954], ["Si", 0.7822, 0.357, 0.2005], ["O", 0.5171, 0.7962, 0.9027], ["Si", 0.5214, 0.4517, 0.8675], ["O", 0.0625, 0.7756, 0.3905], ["O", 0.7455, 0.2948, 0.3247], ["Si", 0.2695, 0.2949, 0.2377], ["O", 0.0396, 0.1088, 0.1716], ["O", 0.468, 0.5653, 0.3616], ["O", 0.009, 0.2333, 0.3561], ["O", 0.0814, 0.0107, 0.696], ["O", 0.1401, 0.8037, 0.7738], ["O", 0.9827, 0.6243, 0.579], ["Si", 0.2025, 0.4843, 0.4121], ["O", 0.4472, 0.2572, 0.6733], ["O", 0.7892, 0.4988, 0.2275], ["N", 0.3035, 0.3977, 0.3435], ["O", 0.8299, 0.9983, 0.0548], ["O", 0.2744, 0.1713, 0.2941], ["Si", 0.4822, 0.9051, 0.3654], ["Si", 0.7128, 0.8348, 0.3204], ["Si", 0.7993, 0.0958, 0.9562], ["O", 0.9766, 0.943, 0.4781], ["Si", 0.1903, 0.7556, 0.8917], ["N", 0.7249, 0.4904, 0.4446], ["O", 0.3886, 0.4797, 0.8382], ["O", 0.6632, 0.35, 0.1311], ["O", 0.6559, 0.8597, 0.0729], ["Si", 0.0548, 0.1862, 0.9159], ["N", 0.2297, 0.9811, 0.1607], ["Si", 0.6335, 0.8578, 0.5475], ["Si", 0.5702, 0.6865, 0.846], ["Si", 0.3181, 0.9048, 0.0765], ["N", 0.6578, 0.3244, 0.5563], ["N", 0.029, 0.6939, 0.1687], ["O", 0.1282, 0.3146, 0.204], ["O", 0.576, 0.5678, 0.9187], ["O", 0.8463, 0.1157, 0.4465], ["Si", 0.6031, 0.261, 0.0425], ["Al", 0.5191, 0.8766, 0.0219], ["O", 0.8342, 0.0133, 0.6341], ["Si", 0.0047, 0.7648, 0.0446], ["O", 0.036, 0.1799, 0.5625], ["Si", 0.1798, 0.9144, 0.7025], ["O", 0.182, 0.8677, 0.5682], ["O", 0.2478, 0.361, 0.7265], ["N", 0.3384, 0.2022, 0.8769], ["O", 0.8238, 0.8431, 0.2263], ["O", 0.4819, 0.194, 0.088], ["Si", 0.8357, 0.7326, 0.8519], ["O", 0.4497, 0.4302, 0.5412], ["N", 0.437, 0.7655, 0.3648], ["N", 0.6939, 0.176, 0.9864], ["Si", 0.6601, 0.3559, 0.4103], ["Si", 0.3442, 0.6604, 0.3367], ["O", 0.1711, 0.9824, 0.3789], ["O", 0.244, 0.1603, 0.6604], ["Al", 0.9522, 0.7654, 0.2778], ["O", 0.0305, 0.898, 0.0816], ["O", 0.089, 0.3107, 0.9758], ["N", 0.5151, 0.345, 0.9577], ["O", 0.885, 0.6566, 0.3636], ["O", 0.758, 0.018, 0.845], ["Si", 0.7892, 0.8712, 0.0725], ["Si", 0.1821, 0.4629, 0.6679], ["O", 0.0579, 0.4803, 0.7254], ["Si", 0.434, 0.4283, 0.4047], ["Al", 0.0167, 0.6302, 0.439], ["Si", 0.1612, 0.3708, 0.0724], ["Si", 0.2639, 0.0334, 0.29], ["O", 0.866, 0.8403, 0.7705], ["N", 0.2989, 0.3219, 0.0945], ["N", 0.0928, 0.5366, 0.3355], ["Si", 0.1287, 0.5953, 0.2042], ["Si", 0.5523, 0.6798, 0.4027], ["O", 0.5996, 0.9077, 0.289], ["N", 0.143, 0.0778, 0.962], ["Si", 0.947, 0.5567, 0.694], ["N", 0.6719, 0.6911, 0.3206], ["N", 0.7517, 0.886, 0.455], ["O", 0.7045, 0.7065, 0.8213], ["O", 0.8844, 0.3329, 0.5193], ["O", 0.6625, 0.8891, 0.6767], ["Al", 0.291, 0.0525, 0.8922], ["Si", 0.8495, 0.9894, 0.5008], ["O", 0.0666, 0.2166, 0.7821], ["O", 0.4777, 0.6579, 0.7415], ["O", 0.579, 0.4255, 0.7414], ["Si", 0.1027, 0.8955, 0.4596], ["O", 0.2874, 0.9641, 0.7701], ["O", 0.0797, 0.7002, 0.9509], ["Si", 0.3236, 0.2461, 0.7385], ["Si", 0.1062, 0.1445, 0.6734], ["O", 0.4208, 0.8337, 0.1294], ["O", 0.9237, 0.1526, 0.933], ["O", 0.9146, 0.63, 0.8054], ["O", 0.293, 0.67, 0.8743], ["O", 0.2623, 0.6521, 0.2271], ["N", 0.9014, 0.3034, 0.1542]]}, "structure_after_r2scan": {"lattice_angstrom": [[11.691, -0.152, -0.162], [-0.152, 11.859, -0.225], [-0.162, -0.225, 11.744]], "sites_fractional": [["O", 0.525, 0.3554, 0.3488], ["O", 0.2344, 0.8525, 0.9811], ["O", 0.8284, 0.4854, 0.6665], ["O", 0.3996, 0.9916, 0.9868], ["Si", 0.3554, 0.5965, 0.7786], ["Si", 0.7681, 0.575, 0.3369], ["Si", 0.7786, 0.4128, 0.559], ["Si", 0.9998, 0.229, 0.2237], ["O", 0.2763, 0.6047, 0.4455], ["O", 0.2623, 0.5698, 0.6766], ["O", 0.3978, 0.996, 0.3299], ["Si", 0.7894, 0.9376, 0.7366], ["O", 0.5966, 0.7225, 0.5247], ["N", 0.8652, 0.7724, 0.994], ["Si", 0.9362, 0.215, 0.4743], ["Si", 0.1077, 0.0182, 0.0896], ["Si", 0.5322, 0.3588, 0.6313], ["O", 0.1381, 0.5003, 0.1032], ["O", 0.1536, 0.4363, 0.528], ["Si", 0.3972, 0.2728, 0.9971], ["O", 0.5335, 0.9286, 0.4947], ["Si", 0.7826, 0.3519, 0.2024], ["O", 0.5196, 0.8002, 0.8983], ["Si", 0.5212, 0.4554, 0.8699], ["O", 0.0631, 0.7775, 0.3918], ["O", 0.736, 0.2923, 0.3216], ["Si", 0.2704, 0.294, 0.2408], ["O", 0.0429, 0.106, 0.1752], ["O", 0.4644, 0.5656, 0.3632], ["O", 0.0081, 0.2277, 0.3613], ["O", 0.0785, 0.0055, 0.6945], ["O", 0.1419, 0.8023, 0.769], ["O", 0.9832, 0.6236, 0.5807], ["Si", 0.1974, 0.487, 0.4119], ["O", 0.4417, 0.2625, 0.6708], ["O", 0.7944, 0.4926, 0.2308], ["N", 0.2985, 0.4011, 0.3461], ["O", 0.8314, 0.0018, 0.0624], ["O", 0.2821, 0.1738, 0.2973], ["Si", 0.4865, 0.9036, 0.3636], ["Si", 0.7155, 0.8297, 0.3185], ["Si", 0.7969, 0.0932, 0.9617], ["O", 0.9821, 0.9519, 0.4695], ["Si", 0.1904, 0.7573, 0.8883], ["N", 0.7247, 0.4893, 0.4429], ["O", 0.3869, 0.4811, 0.8401], ["O", 0.6665, 0.3483, 0.1256], ["O", 0.6584, 0.8612, 0.0719], ["Si", 0.0533, 0.1809, 0.9196], ["N", 0.2362, 0.986, 0.16], ["Si", 0.639, 0.8564, 0.5452], ["Si", 0.5708, 0.6884, 0.8457], ["Si", 0.323, 0.9131, 0.0731], ["N", 0.6518, 0.3285, 0.5521], ["N", 0.0264, 0.6927, 0.1665], ["O", 0.1279, 0.3102, 0.2082], ["O", 0.5751, 0.5752, 0.9217], ["O", 0.8402, 0.113, 0.451], ["Si", 0.6029, 0.2584, 0.0355], ["Al", 0.522, 0.8836, 0.0184], ["O", 0.8454, 0.0089, 0.6372], ["Si", 0.0067, 0.7646, 0.0449], ["O", 0.0297, 0.1796, 0.5683], ["Si", 0.1793, 0.914, 0.7022], ["O", 0.1849, 0.8718, 0.5662], ["O", 0.2409, 0.3577, 0.7205], ["N", 0.3332, 0.2081, 0.8751], ["O", 0.826, 0.8401, 0.227], ["O", 0.4794, 0.2006, 0.0828], ["Si", 0.8373, 0.7333, 0.849], ["O", 0.4495, 0.4344, 0.5433], ["N", 0.4389, 0.7644, 0.3603], ["N", 0.685, 0.1654, 0.9815], ["Si", 0.6533, 0.3564, 0.406], ["Si", 0.3412, 0.6601, 0.3401], ["O", 0.1794, 0.9833, 0.3784], ["O", 0.2396, 0.1562, 0.6587], ["Al", 0.9513, 0.7621, 0.2778], ["O", 0.0345, 0.897, 0.0853], ["O", 0.0856, 0.3072, 0.9791], ["N", 0.5159, 0.3487, 0.9562], ["O", 0.8847, 0.6579, 0.3641], ["O", 0.7665, 0.0076, 0.8494], ["Si", 0.7922, 0.8736, 0.0721], ["Si", 0.1774, 0.4591, 0.665], ["O", 0.0559, 0.48, 0.7241], ["Si", 0.4306, 0.4322, 0.4074], ["Al", 0.0164, 0.6342, 0.4419], ["Si", 0.1584, 0.368, 0.0789], ["Si", 0.2717, 0.0359, 0.2923], ["O", 0.8724, 0.8356, 0.7672], ["N", 0.2975, 0.3239, 0.0991], ["N", 0.0877, 0.5397, 0.3359], ["Si", 0.1223, 0.5947, 0.2058], ["Si", 0.5529, 0.6797, 0.3975], ["O", 0.603, 0.901, 0.2886], ["N", 0.1432, 0.0774, 0.9651], ["Si", 0.9478, 0.5579, 0.6939], ["N", 0.6721, 0.6859, 0.3171], ["N", 0.757, 0.8817, 0.4551], ["O", 0.7044, 0.7066, 0.8168], ["O", 0.8818, 0.3323, 0.5182], ["O", 0.6693, 0.8874, 0.6754], ["Al", 0.2915, 0.058, 0.8941], ["Si", 0.8543, 0.9888, 0.5018], ["O", 0.0648, 0.2076, 0.7868], ["O", 0.476, 0.6539, 0.741], ["O", 0.5788, 0.429, 0.7445], ["Si", 0.1067, 0.9006, 0.4567], ["O", 0.2874, 0.9687, 0.7713], ["O", 0.0816, 0.7033, 0.9497], ["Si", 0.3197, 0.2477, 0.7365], ["Si", 0.1023, 0.1388, 0.6752], ["O", 0.4249, 0.8424, 0.1242], ["O", 0.9217, 0.1512, 0.9393], ["O", 0.9161, 0.6314, 0.806], ["O", 0.2915, 0.6714, 0.8733], ["O", 0.2577, 0.6504, 0.2295], ["N", 0.8999, 0.2947, 0.1606]]}, "run_times": ["r²SCAN and HSE06 on the channel's crystal in our DFT code (4 atoms): 11 s on 16 vCPUs (Intel Xeon).", "melt, quench and vibrations of the glass with PET-MAD, 6 runs (119 atoms): 1,418 to 2,712 s each on 4 vCPUs (AMD EPYC, Intel Xeon).", "r²SCAN relaxation of the glass in our DFT code, 6 runs (119 atoms): 96 to 355 s each on 16 vCPUs (AMD EPYC, Intel Xeon).", "levels of the glass in our DFT code, once with HSE06 and twice with dielectric-dependent PBE0, 6 runs (119 atoms): 161 to 348 s each on 16 vCPUs (AMD EPYC, Intel Xeon).", "melt and quench of the insulator on the channel with PET-MAD, 10 runs (312 atoms): 857 to 2,342 s each on 16 vCPUs (AMD EPYC, Intel Xeon).", "r²SCAN relaxation of the stack in our DFT code, 10 runs (402 atoms): 394 to 1,782 s each on 16 vCPUs (AMD EPYC, Intel Xeon)."]}